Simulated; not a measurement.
{"formula": "C3H16Cd2N2O14S3", "space_group": "P-1", "property": "spin–orbit splittings at the band edges", "method": {"name": "r²SCAN with spin–orbit coupling", "program": "dft", "known_error": "In our tests on 11 semiconductors with no atom heavier than tellurium, r²SCAN's split-off energies were typically 5% under the measured ones (in Carrier and Wei, arXiv:cond-mat/0403409), while its gaps are usually too narrow, and its spin splittings have had only one test against measurement (Sakano et al., arXiv:1205.3005)."}, "notes": ["The bands, and so the gap, were made self-consistent with spin–orbit coupling, with no atom moved.", "The crystal has an inversion, which with time reversal keeps every level twofold, so no band's spins are split.", "Coordinates of k are in the reciprocal axes of the conventional cell.", "The remaining notes are on the crystal's structure and ground state.", "The gap in r²SCAN+rVV10 is typically 20 to 30% too narrow, by our tests."], "structure": {"cell": {"a": 8.183, "b": 8.587, "c": 11.136, "alpha": 83.98, "beta": 73.14, "gamma": 75.34}, "sites": [["N", "2i", 0.1391, 0.3105, 0.217], ["N", "2i", 0.3226, 0.2518, 0.8043], ["H", "2i", 0.022, 0.3659, 0.1973], ["H", "2i", 0.0506, 0.8663, 0.1083], ["H", "2i", 0.0941, -0.0048, 0.8063], ["H", "2i", 0.1636, 0.3843, 0.2729], ["H", "2i", 0.1097, 0.1936, 0.0158], ["H", "2i", 0.1233, 0.2065, 0.2702], ["H", "2i", 0.2142, 0.2324, 0.7842], ["H", "2i", 0.283, 0.3891, 0.0448], ["H", "2i", 0.2894, 0.6913, 0.126], ["H", "2i", 0.2494, 0.0389, 0.0799], ["H", "2i", 0.2871, 0.3678, 0.8357], ["H", "2i", 0.3851, 0.5733, 0.2153], ["H", "2i", 0.4038, 0.23, 0.1214], ["H", "2i", 0.4217, 0.2447, 0.7214], ["H", "2i", 0.3791, 0.011, 0.8623], ["H", "2i", 0.5052, 0.1289, 0.8999], ["Cd", "2i", 0.0499, 0.786, 0.3676], ["Cd", "2i", 0.4518, 0.7238, 0.6062], ["C", "2i", 0.28, 0.2752, 0.0978], ["C", "2i", 0.2428, 0.1535, 0.0264], ["C", "2i", 0.3734, 0.1259, 0.8979], ["S", "2i", 0.1999, 0.5027, 0.5578], ["S", "2i", 0.2578, 0.6863, 0.8745], ["S", "2i", 0.3053, 1.0021, 0.4182], ["O", "2i", 0.0384, 0.1119, 0.8112], ["O", "2i", 0.084, 0.4111, 0.6485], ["O", "2i", 0.1003, 0.671, 0.5457], ["O", "2i", 0.1477, 0.5685, 0.9039], ["O", "2i", 0.1628, 1.0056, 0.3588], ["O", "2i", 0.2048, 0.8062, 0.776], ["O", "2i", 0.2319, 0.0627, 0.5464], ["O", "2i", 0.2375, 0.7746, 0.9874], ["O", "2i", 0.2984, 0.6742, 0.2125], ["O", "2i", 0.2674, 0.4283, 0.4331], ["O", "2i", 0.3492, 0.5015, 0.6082], ["O", "2i", 0.4224, 0.0995, 0.3368], ["O", "2i", 0.4072, 0.8317, 0.4244], ["O", "2i", 0.4451, 0.6063, 0.8205]], "relaxed_in": "r²SCAN+rVV10", "starting_structure": "a measured one from the Crystallography Open Database"}, "values": {"r²SCAN_gap_without_the_coupling_eV": 5.0, "r²SCAN_gap_with_the_coupling_eV": 5.0, "valence_top_at": "near k = (−0.33, 0.33, 0.33)", "conduction_bottom_at": "Γ", "valence_spin_splitting_meV": 0, "valence_spin_splitting_coefficient_α_eV_Å": 0, "conduction_spin_splitting_meV": 0, "conduction_spin_splitting_coefficient_α_eV_Å": 0}, "ground_state": {"method": "r²SCAN+rVV10", "program": "dft", "energy_above_hull_meV_per_atom": 69, "magnetic_order": "none"}, "notes_on_the_results": {"notes": ["Without the coupling, neither edge is a threefold level that lies clear of the other bands, so no split-off energy is given."]}, "run_times": {"this_property": ["r²SCAN single point, 2 runs (80 atoms): 9 s (18 k-points) and 27 s (60 k-points) on 16 vCPUs.", "r²SCAN single point with band energies, 3 runs (80 atoms, 18 k-points): from 20 s (bands at 15 k-points) to 52 s (bands at 95 k-points) on 16 vCPUs (AMD EPYC), summing to 1.7 min.", "r²SCAN+SOC single point with band energies (80 atoms, 18 k-points, with a search for the band edges over many further k-points): 76 s on 16 vCPUs (AMD EPYC).", "Together these used 57 vCPU-minutes."]}}